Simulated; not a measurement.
{"formula": "LaPd2Ga2", "space_group": "P4/nmm", "property": "surface energy and work function", "of": {"face": "(1 0 0)", "termination": "LaPd2Ga2, with LaPd2Ga2 at 2.21 Å beneath it as cut"}, "method": {"name": "r²SCAN on a slab", "program": "dft", "known_error": "In our r²SCAN tests, work functions were 0.2 eV too low on average and up to 0.7 (37 faces of 16 crystals), and five elements' mean surface energies within 21% of measurement; compounds' are untested."}, "notes": ["The surface stress is rough: in our test on one face of a metal, it went from 0.8 to 1.9 N/m with the mesh and the thickness.", "The cut breaks 13.5 La–Ga (3.33 to 3.38 Å), 13.5 La–Pd (3.35 to 3.36 Å), 9.0 Pd–Ga (2.53 to 2.56 Å) and 4.5 Ga–Ga (3.13 Å) bonds per nm², for the two new faces together.", "The slab is bare and stoichiometric. A learned potential (PET-OMat) chose its cut and starting positions, from which r²SCAN relaxed it. A reconstruction may have been missed, and no other thickness was tried."], "caution": "The crystal's structure or ground state is in some doubt; see the notes after the results.", "values": {"surface_energy_J_per_m2": 1.16, "work_function_eV": 3.91, "tensile_surface_stress_averaged_over_directions_N_per_m": 0.7, "outer_atoms_move_out_from_slab_middle_A": {"La": -0.26, "Pd": {"least": -0.26, "greatest": -0.07}, "Ga": 0.07}}, "structure": {"origin_choice": 2, "cell": {"a": 4.426, "c": 10.01}, "sites": [["La", "2c", 0.25, 0.25, 0.2508], ["Pd", "2a", 0.75, 0.25, 0], ["Pd", "2c", 0.25, 0.25, 0.6284], ["Ga", "2b", 0.75, 0.25, 0.5], ["Ga", "2c", 0.25, 0.25, 0.8779]], "relaxed_in": "r²SCAN", "starting_structure": "a calculated one from the Materials Project", "slab": {"atoms": 30, "thickness_A": 13.3, "surface_cell": {"a": 4.43, "b": 10.01, "gamma": 90.0}}}, "ground_state": {"method": "r²SCAN", "program": "dft", "energy_above_hull_meV_per_atom": 0, "magnetic_order": "none"}, "notes_on_the_results": {"notes": ["The remaining notes are on the crystal's structure and ground state.", "Learned potentials relaxed some other structures of this formula and put them higher, and DFT didn't calculate them, so one may still be lower."]}, "run_times": {"this_property": ["The learned potential PET-OMat, first guess at the structure, which DFT may not use (10 atoms): 15 s on 4 vCPUs (AMD EPYC).", "The learned potential PET-OMat, screening and relaxations of candidate slabs, 3 runs (at most 112 atoms): from 26 s (1 face) to 12 min (13 faces) on 16 vCPUs, summing to 14 min.", "r²SCAN relaxation in a fixed cell, 3 runs (cell with vacuum): from 26 s (20 atoms, 81 k-points, 4 steps) to 2.3 min (40 atoms, 24 k-points, 7 steps) on 16 vCPUs (AMD EPYC), summing to 3.4 min.", "r²SCAN single point, 6 runs: from 14 s (10 atoms, 1,183 k-points) to 64 s (30 atoms, 78 k-points, cell with vacuum) on 16 vCPUs (AMD EPYC), summing to 3.8 min.", "Together these used 5.6 vCPU-hours.", "These runs were for 3 cuts of its faces together."]}}